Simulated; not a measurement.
{"formula": "Zr4Cu3Zn", "space_group": "P4/mmm", "property": "Bader charges", "method": {"name": "r²SCAN, with Bader's analysis of the density", "program": "our DFT code", "known_error": "In our tests on over 100 crystals, our DFT code's and VASP's mean charges of an element differed by 0.01 e in the median, and by about 0.3 e at most, in perchlorates, where our DFT code's match a calculation with all the electrons."}, "notes": ["A Bader charge is not an oxidation state: in a salt it's usually smaller, and in an alloy it also counts how the atoms share the space.", "Our own script averages the atoms' charges, and gives any maximum of the density on a bond between two like atoms of a non-metal or metalloid to those atoms.", "Electrons between the atoms, as in an electride, count as an atom's unless the density has a maximum there.", "The remaining notes are on the crystal's structure and ground state.", "r²SCAN can give a metal moments that are too large, or that the real one lacks, and can choose the wrong order."], "structure": {"cell": {"a": 4.639, "c": 6.57}, "sites": [["Zr", "4i", 0, 0.5, 0.246], ["Cu", "1a", 0, 0, 0], ["Cu", "1b", 0, 0, 0.5], ["Cu", "1c", 0.5, 0.5, 0], ["Zn", "1d", 0.5, 0.5, 0.5]], "relaxed_in": "r²SCAN", "starting_structure": "a calculated one from the Alexandria database"}, "values": {"mean_charges_e": {"Zr": 1.24, "Cu": -1.26, "Zn": -1.16}, "mean_basin_volumes_Å3": {"Zr": 16.1, "Cu": 19.1, "Zn": 19.8}}, "ground_state": {"method": "r²SCAN", "program": "our DFT code", "energy_above_hull_meV_per_atom": 53, "magnetic_order": "ferromagnetic"}, "notes_on_the_results": {"notes": ["The remaining notes are on the crystal's structure and ground state.", "The crystal's relaxation began in space group Pmma with 16 atoms in the primitive cell, and ended within 0.03 Å of the higher symmetry of space group P4/mmm."]}, "run_times": {"this_property": ["Our DFT code, r²SCAN single point with Bader charges (16 atoms, 384 k-points, spin-polarised): 88 s on 16 vCPUs (Intel Xeon)."]}}